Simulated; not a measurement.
{"formula": "ZrGa3", "space_group": "Pm-3m", "property": "optical response and colour of a metal", "method": {"name": "r²SCAN", "program": "dft", "known_error": "In our tests on 21 metals, its reflectance near 633 nm missed the measured one by 4 percentage points in the median, but by 19 to 28 in copper, TiN and AuAl₂, and in an earlier test by 38 in VN."}, "notes": ["The spectrum is that of independent particles, without local fields or spin–orbit coupling. The free electrons' damping isn't calculated, but taken as 0.1 eV. The transitions between bands are smeared by 0.1 eV, and their lifetimes, which would smooth peaks and dips, are left out.", "A reflectance is a flat surface's at normal incidence, and the colour is that of its mirror reflection in daylight. They and ε are means over polarisations. The film is free-standing and has that mean ε, and the sunlight is AM1.5G. The sphere is far smaller than the wavelength, and a value for a range is a mean over photon energy. The dip is the lowest clear local minimum from 390 to 750 nm, and its place is only rough.", "The lowest plasmon is taken as the first energy at which ε₁ rises through zero with an ε₂ under 2, or under 5 if that zero is sharp. The strongest peak of energy loss can lie far higher. Over 8 eV ε₁ often grazes zero, so the plasmon can be many eV wide, and another zero could have counted. Its energy hasn't been tested against measurement."], "caution": "The crystal's structure or ground state is in some doubt; see the notes after the results.", "structure": {"cell": {"a": 4.09}, "sites": [["Zr", "1a", 0, 0, 0], ["Ga", "3c", 0, 0.5, 0.5]], "relaxed_in": "r²SCAN", "starting_structure": "a calculated one from the Alexandria database"}, "values": {"unscreened_plasma_energy_of_free_electrons_eV": 7.67, "lowest_plasmon_eV": 15.15, "interband_onset_eV": null, "reflectance_percent": {"450 nm": 60, "550 nm": 54, "633 nm": 61, "650 nm": 62}, "permittivity_at_633_nm": {"ε1": -7.1, "ε2": 17}, "dip_in_reflectance": {"wavelength_nm": 530, "reflectance_percent": 54}, "interband_ε2": {"0.5 eV": 51, "0.75 eV": 35, "1 eV": 36, "1.25 eV": 32, "1.5 eV": 21, "2 eV": 16, "3 eV": 17, "5 eV": 12}, "plasmonic_quality_−ε1/ε2_at_633_nm": 0.42, "colour_CIELAB": {"L*": 79, "a*": 5, "b*": -3, "C*": 5}, "sunlight_absorbed_by_an_opaque_piece_percent": 30, "daylight_through_a_10_nm_film_percent": 24, "absorption_of_a_small_sphere_in_water_um2_per_um3": {"400 to 700 nm": 14, "700 to 1350 nm": 3.5}, "mean_interband_ε2_from_800_to_2500_nm": 34}, "ground_state": {"method": "r²SCAN", "program": "dft", "energy_above_hull_meV_per_atom": 40, "magnetic_order": "none"}, "notes_on_the_results": {"notes": ["With the transitions between bands, the lowest plasmon lies at 15.15 eV, where the mean ε₁ rises through zero and ε₂, with the free electrons' part, is 0.18.", "Up to 8 eV, the mean ε₂ of the transitions between bands has a local peak of 21 at 2.6 eV. It is already over 1 at 0.3 eV, the lowest energy that is looked at, so no onset is given. A clear window, in which it stays under 1 just above the plasmon, is looked for only where the plasmon lies under 5 eV.", "The absorption of a small sphere of it in water has no strong, clear peak between 0.5 and 5 eV, but rises to 43 μm² per μm³ by 5 eV. The sphere's plasmon needs ε₁ near −3.5 and a small ε₂.", "The remaining notes are on the crystal's structure and ground state.", "The crystal lies 40 meV per atom above another structure of this formula, one from the Materials Project in space group I4/mmm."]}, "run_times": {"this_property": ["r²SCAN single point with independent-particle optics (4 atoms, 864 k-points, 53 bands, k·p interpolation between the k-points): 26 s on 4 vCPUs (Intel Xeon)."]}}